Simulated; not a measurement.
{"formula": "Ni31Si12", "space_group": "P321", "property": "the elastic constants, and the bulk, shear and Young's moduli", "method": {"name": "small strains, starting from the crystal as relaxed in r²SCAN+rVV10", "program": "our DFT code", "run_in": "r²SCAN+rVV10", "as_run": ["Our DFT code strained the relaxed crystal, in r²SCAN+rVV10."], "in_general": "The cell is strained slightly along each independent direction, its atoms are relaxed, and the elastic constants are read from the stresses, in the ground state's own method and magnetic order. The moduli are Hill's means for a dense polycrystal at 0 K. They say how a perfect crystal gives at first, and nothing of when it yields or breaks. Our DFT code, VASP or ABINIT gives the forces and stresses, and our own scripts fit the constants to them. Outside our DFT code they also relax the atoms, and they correct VASP's stress for its cutoff."}, "notes": ["Our DFT code strained the relaxed crystal, in r²SCAN+rVV10."], "structure": {"cell": {"a": 6.58, "c": 12.119}, "sites": [["Ni", "1a", 0, 0, 0], ["Ni", "2c", 0, 0, 0.4027], ["Ni", "2d", "1/3", "2/3", 0.0668], ["Ni", "2d", "1/3", "2/3", 0.5727], ["Ni", "6g", 0.0334, 0.3578, 0.195], ["Ni", "6g", 0.0364, 0.7022, 0.6978], ["Ni", "6g", 0.0595, 0.6921, 0.9034], ["Ni", "6g", 0.0778, 0.4114, 0.4045], ["Si", "2c", 0, 0, 0.2067], ["Si", "2d", "1/3", "2/3", 0.2737], ["Si", "2d", "1/3", "2/3", 0.775], ["Si", "3e", 0.3508, 0, 0], ["Si", "3f", 0.682, 0, 0.5]], "relaxed_in": "r²SCAN+rVV10", "starting_structure": "a measured one from the Crystallography Open Database"}, "values": {"bulk_modulus_in_GPa": 230, "shear_modulus_in_GPa": 78, "Young's_modulus_in_GPa": 210}, "notes_on_the_results": {"notes": ["Elastic constants in GPa (atoms relaxed under strains of about 2%, x along a and y in the plane of a and b): C₁₁ = 350, C₁₂ = 187, C₁₃ = 163, C₃₃ = 344, C₄₄ = 67.3, C₁₄ = −2.0.", "A polycrystal, by Hill's mean: bulk modulus 230 GPa, shear modulus 77.9 GPa, Young's modulus 210 GPa, Poisson's ratio 0.35."]}, "run_times": {"this_calculation": ["Our DFT code, r²SCAN+rVV10 relaxation in a fixed cell for the elastic constants, 4 runs (43 atoms, 600 k-points): from 42 min (5 steps) to 74 min (4 steps) on 16 vCPUs (AMD EPYC), summing to 3.9 h."]}}